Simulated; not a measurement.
{"formula": "TiCr6P4", "space_group": "P-6m2", "property": "magnetic moments under pressure", "method": {"name": "r²SCAN, from cells of slightly less and more volume with the shape and atoms relaxed, at 0 K", "program": "dft", "known_error": "In our tests of r²SCAN on three strongly magnetic metals, the net moment's fall with pressure was within 12% of the measured one in two of them, but three times too small in YFe₂, and in 29 crystals whose d ln m/d ln V was 1 or more, another meta-GGA found no magnetic order in half, and typically differed by a factor of two in the rest."}, "notes": ["r²SCAN can give V, Cr or Mn moments that are too large, or that the real metal lacks, and may then make it far too soft. In one test, on ten metals in which a third or more of the atoms were of those elements and had at least 1 μB, three bulk moduli were 24 to 43% below the measured ones, and the rest within 18%.", "The remaining notes are on the crystal's structure and ground state.", "r²SCAN puts the magnetic metals Cr, Fe and Co too low in energy beside many of their compounds, so one that has been made can seem unstable, most of all where that element is among its competing phases.", "r²SCAN can give a metal moments that are too large, or that the real one lacks, and can choose the wrong order."], "caution": "The crystal's structure or ground state is in some doubt; see the notes after the results.", "values": {"log_moment_slope_with_log_volume": 3.61, "hydrostatic_bulk_modulus_GPa": 140}, "structure": {"cell": {"a": 7.079, "c": 3.208}, "sites": [["Ti", "1a", 0, 0, 0], ["Cr", "3j", 0.5389, 0.4611, 0], ["Cr", "3k", 0.1984, 0.8016, 0.5], ["P", "1c", "1/3", "2/3", 0], ["P", "3k", 0.8278, 0.1722, 0.5]], "relaxed_in": "r²SCAN", "starting_structure": "a calculated one, made by putting other elements into a structure from the Materials Project or the Crystallography Open Database and relaxing it with the learned potential PET-OMat"}, "ground_state": {"method": "r²SCAN", "program": "dft", "energy_above_hull_meV_per_atom": 51, "magnetic_order": "antiferromagnetic"}, "notes_on_the_results": {"notes": ["With 2% less and more volume (steps of 0.02 in ln V), and the shape and atoms relaxed, in the same magnetic order, the pressure changes by +3.00 and −2.59 GPa, which is a bulk modulus of 140 GPa. Each 1% of volume changes a by 0.25% and c by 0.49%.", "The integral of the spin density's size, which is 0.97 μB per atom, changes by −7.19% when squeezed and by +7.26% when stretched, so d ln m/d ln V is 3.61.", "The remaining notes are on the crystal's structure and ground state.", "In its magnetic order, a distortion strains the crystal by up to 0.4% and shifts atoms by up to 0.10 Å, which is averaged out in the structure that is given."]}, "run_times": {"this_property": ["r²SCAN relaxation in a fixed cell, 7 runs (22 atoms, 320 k-points, spin-polarised): from 82 s (1 step) to 3.6 min (5 steps) on 16 vCPUs (AMD EPYC), summing to 19 min."]}}